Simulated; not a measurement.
{"formula": "Cs2CrPu3O12", "space_group": "C2/m", "property": "magnetic ground state among collinear orders", "method": {"name": "r²SCAN+U (U = 1 eV on Cr and 1 eV on Pu)", "program": "dft", "known_error": "On oxides and halides with a U in our tests, it told rightly whether a magnet has a net moment or is an antiferromagnet in 158 of 184, missed measured ordered moments by 0.3 μB on average, and gave an order to 10 of 11 that really have none."}, "notes": ["The moments are spins alone, and a site's is that within a sphere whose radius is about 0.4 of its atom's shortest bond.", "A label such as Pu2 counts that element's sites, in the structure's order.", "The values with spin–orbit coupling rest on a further run, with no atom moved and the spins started along c. All the others leave it out. A small change in an actinide's spin doesn't show that the coupling matters little.", "The moments on plutonium are the spins alone, without the orbital moment, which opposes the spin and is usually as large or larger. The real moments on plutonium, and their order, may be quite different, or they may vanish.", "In our tests on oxides, the gap in r²SCAN with a U missed measured ones by 0.5 eV on average, and was about as often too wide as too narrow.", "With spin–orbit coupling a gap in r²SCAN+U is usually too narrow, so it needn't be nearer the real one than the gap without.", "With a U, an order of the d orbitals can distort a crystal far more than it really does."], "caution": "Some of these results are doubtful; see the notes after them.", "values": {"magnetic_order": "ferromagnetic", "kind_of_order_is_decided_in_this_method": true, "net_moment_μB_per_formula_unit": 8.0, "magnetisation_T": 0.3, "site_moments_μB": {"Cr": 2.25, "Pu2": 1.42, "Pu1": 2.64, "O3": -0.12, "O1": -0.18, "O4": -0.12, "O2": -0.13}, "with_spin_orbit": {"sizes_of_spin_moments_μB": {"Cr": 2.26, "Pu": {"from": 1.3, "to": 2.5}, "O": 0.11}, "net_spin_moment_μB_per_formula_unit": 7.81}, "without_it_on_the_same_k_points": {"sizes_of_spin_moments_μB": {"Cr": 2.25, "Pu": {"from": 1.42, "to": 2.64}, "O": 0.13}, "net_spin_moment_μB_per_formula_unit": 8.0}, "list_of_orders": [{"order": "parallel spins", "energy_meV_per_magnetic_atom": 0}, {"order": "spins opposed in none of the Cr–Pu1 pairs at 3.63 Å, 1/4 of the Cr–Pu2 pairs at 3.70 Å, 1/4 of the Pu1–Pu2 pairs at 3.91 Å and half of the Pu2–Pu2 pairs at 3.93 Å", "energy_meV_per_magnetic_atom": 10.2}, {"order": "spins opposed in half of the Cr–Pu1 pairs at 3.63 Å, none of the Cr–Pu2 pairs at 3.70 Å, half of the Pu1–Pu2 pairs at 3.91 Å and none of the Pu2–Pu2 pairs at 3.93 Å", "energy_meV_per_magnetic_atom": 16.5}, {"order": "spins opposed in none of the Cr–Pu1 pairs at 3.63 Å, all of the Cr–Pu2 pairs at 3.70 Å, all of the Pu1–Pu2 pairs at 3.91 Å and none of the Pu2–Pu2 pairs at 3.93 Å", "energy_meV_per_magnetic_atom": 36}, {"order": "Cr opposed to Pu (spins opposed in all of the Cr–Pu1 pairs at 3.63 Å, all of the Cr–Pu2 pairs at 3.70 Å, none of the Pu1–Pu2 pairs at 3.91 Å and none of the Pu2–Pu2 pairs at 3.93 Å)", "energy_meV_per_magnetic_atom": 46}]}, "structure": {"cell": {"a": 12.524, "b": 7.863, "c": 7.255, "beta": 120.5}, "sites": [["Cs", "4i", 0.3775, 0, 0.6415], ["Cr", "2a", 0, 0, 0], ["Pu", "2c", 0, 0, 0.5], ["Pu", "4e", 0.25, 0.25, 0], ["O", "4i", 0.0624, 0, 0.3108], ["O", "4i", 0.3211, 0, 0.0493], ["O", "8j", 0.1191, 0.1788, 0.0525], ["O", "8j", 0.1434, 0.2032, 0.6944]], "relaxed_in": "r²SCAN+U (U = 1 eV on Cr and 1 eV on Pu)", "starting_structure": "a calculated one from the Alexandria database"}, "ground_state": {"method": "r²SCAN+U", "program": "dft", "energy_above_hull_meV_per_atom": 189}, "notes_on_the_results": {"notes": ["By their coarse meshes of k-points, the list's energies can be several meV off.", "The crystal's relaxation began in space group R-3m with 18 atoms in the primitive cell, and didn't keep that symmetry.", "The pairs that O bridges at over 140° are Cr–O–Pu at 3.70 Å (144°).", "This is the lowest state found from 14 collinear starts. The list's distances and energies, per Cr or Pu atom, are from rougher runs with fewer k-points, on the structure relaxed from parallel spins. With the two compared states relaxed and with the full k-points, the best other state lies 8.9 meV per Cr or Pu atom higher. The gap depends on the magnetic order: on the k-points of the final runs in r²SCAN+U, an order with opposed spins at +8.9 meV per Cr or Pu atom has a gap about 0.3 eV wider than the given order's. The list leaves out further states, from +19.6 up.", "The electrons with a U may settle in several states, and this is the lowest that a search found in this cell. The orbitals with a U have less symmetry than the starting structure, and the atoms were free to follow. A run that starts from free atoms' orbitals, with high parallel spins, ends instead in a metal. That lies 9 meV per atom above the lowest state that a search of the orbitals finds, with both on a starting guess that a learned potential had relaxed and DFT hadn't."]}}